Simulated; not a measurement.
{"material": "amorphous Ta₈₇Al₁₃ oxide", "family": "amorphous high-κ oxides", "design": {"base": "Ta", "second": "Al", "second_percent": 13, "third": null, "third_percent": 0, "fourth": null, "fourth_percent": 0, "nitrogen": 0}, "nominal_atomic_percent": {"Al": 3.86, "O": 70.33, "Ta": 25.82}, "method": "One cell of this glass, which learned potentials quenched from the melt and DFT then relaxed. One cell's values scatter about the glass's. Springs kept the hot anions from pairing. So fast a quench leaves more disorder than a real glass has, and the composition may really crystallise or unmix. VASP then calculated the cells in r²SCAN+rVV10 at one k-point, without spin. A cell counts as relaxed if no force is over 0.15 eV/Å. A learned potential proposes how the ions follow a strain or a field, and directions in which it slides are pinned. That can leave one cell's modulus a fifth too high. The moduli are Voigt's averages, an upper bound. Neighbours are counted within 1.32 times the cation's usual distance to its three nearest anions, and their means are over the cations. The mean bond length averages each kind of bond's median. The formation energy is from the elements' crystals and molecules, whose runs had their own cutoff and k-meshes, with no correction. The electrons' responses are plain r²SCAN's. The spectrum is of independent electrons on a finer mesh, with the empty bands raised by HSE06's shift. Tauc's line is fitted where α is 30,000 to 200,000 per cm, and no gap is given where it ends well below the cells' lowest transitions. The index is at 633 nm, from ε∞ in a finite field, with that spectrum's dispersion.", "check_against_measurements": {"summary": "Against measurements on dense films and bulk glasses of oxides and oxynitrides, this method's mean error, and its root-mean-square error in a change, were: density 1% low and 5% (45 cases); Young's modulus 18% low and 21% (29 cases); index 1% high and 3% (34 cases); dielectric constant κ 3% low and 37% (76 cases); Tauc gap 13% low and 23% (31 cases, and 1 with no value). Over amorphous materials of all sorts, they were 1% high and 2% for 50 bond lengths, and 1% high and 13% for 53 coordination numbers. No formation energy or thermal conductivity was compared.", "properties": {"density": {"bar": "met", "least_change_taken_as_resolved": "12%"}, "Young's modulus": {"bar": "missed, with an error in a change of 21% (23% among films), against a bar of 11% and 64% for predicting no change", "least_change_taken_as_resolved": "26%"}, "refractive index": {"bar": "missed, with an error in a change of 4.1% among films, against a bar of 3.5% and 19% for predicting no change", "least_change_taken_as_resolved": "7%"}, "dielectric constant κ": {"bar": "missed, with an error in a change of 37% (45% among films), against a bar of 15% and 90% for predicting no change", "least_change_taken_as_resolved": "57%"}, "Tauc gap": {"bar": "missed, with an error in a change of 23%, against a bar of 9% and 39% for predicting no change", "least_change_taken_as_resolved": "26%"}, "mean bond length": {"bar": "missed, with an error in a change of 2.7% among films, against a bar of 2% and 22% for predicting no change", "least_change_taken_as_resolved": "4%"}, "mean coordination number": {"bar": "missed, with an error in a change of 13% (15% among films), against a bar of 10% and 69% for predicting no change", "least_change_taken_as_resolved": "17%"}}}, "atoms_in_the_cell": {"Al": 4, "O": 71, "Ta": 26}, "density_g_per_cm3": 7.341, "youngs_modulus_gpa": 99.453, "mean_coordination": 5.433, "mean_bond_length_angstrom": 1.953, "formation_energy_ev_per_atom": -3.045, "bulk_modulus_gpa": 85.546, "shear_modulus_gpa": 38.069, "failures": [], "structure_from_the_learned_potential": {"cubic_cell_side_angstrom": 11.065, "positions_angstrom": {"Al": [[9.546, 9.716, 0.362], [2.431, 5.574, 10.015], [1.433, 4.524, 1.609], [4.865, 4.276, 3.971]], "O": [[8.636, 7.237, 7.714], [10.717, 1.116, 5.964], [4.642, 5.974, 6.923], [7.002, 5.981, 9.738], [6.692, 1.404, 0.039], [1.751, 2.973, 0.857], [4.243, 0.825, 1.548], [2.507, 8.546, 10.857], [4.165, 5.27, 9.966], [5.219, 7.469, 8.83], [10.025, 3.785, 7.836], [10.747, 7.375, 6.085], [3.673, 3.787, 5.235], [5.014, 9.254, 6.588], [1.276, 5.291, 6.132], [8.848, 9.494, 1.973], [2.983, 9.42, 8.47], [6.864, 1.932, 2.406], [9.469, 2.246, 2.397], [4.377, 3.746, 7.863], [6.698, 8.136, 3.021], [8.441, 0.435, 3.924], [6.905, 4.367, 7.71], [1.379, 4.156, 9.676], [3.093, 10.793, 3.949], [3.952, 2.481, 10.582], [6.24, 3.832, 11.048], [4.714, 10.207, 10.236], [0.021, 3.25, 4.374], [10.698, 7.238, 1.309], [8.871, 8.736, 10.131], [2.073, 9.878, 1.85], [0.099, 0.319, 3.38], [4.488, 8.671, 4.287], [2.107, 4.66, 3.227], [8.675, 8.908, 4.931], [4.763, 9.157, 1.543], [6.708, 10.016, 8.574], [5.202, 1.363, 7.896], [2.211, 6.366, 8.503], [8.464, 2.5, 5.26], [0.708, 8.384, 3.244], [6.087, 10.731, 3.871], [2.208, 0.252, 10.569], [1.167, 10.08, 5.646], [9.049, 3.312, 10.809], [8.362, 6.651, 0.567], [0.609, 10.939, 8.378], [0.202, 9.378, 0.047], [10.751, 4.657, 1.835], [1.962, 2.268, 5.852], [1.82, 5.974, 0.57], [6.295, 3.478, 4.609], [6.821, 7.234, 5.79], [0.132, 2.04, 9.846], [7.017, 0.442, 6.089], [4.864, 6.11, 4.103], [8.807, 5.193, 5.917], [3.287, 0.253, 6.506], [9.32, 6.573, 3.817], [5.347, 6.342, 1.3], [10.106, 5.747, 9.764], [0.539, 8.241, 8.41], [2.42, 1.921, 8.203], [9.229, 0.391, 0.235], [4.729, 3.616, 2.318], [2.935, 7.385, 2.365], [4.926, 1.452, 5.15], [2.848, 7.664, 6.057], [8.186, 2.011, 8.081], [7.836, 4.818, 2.102]], "Ta": [[9.496, 5.969, 2.088], [6.898, 0.682, 7.87], [3.818, 2.334, 6.821], [2.067, 2.159, 10.238], [1.325, 10.038, 3.74], [4.5, 10.564, 5.118], [1.249, 0.577, 6.769], [5.225, 2.405, 0.933], [6.81, 5.44, 0.663], [7.779, 9.604, 3.473], [3.603, 10.386, 0.69], [8.379, 3.643, 6.86], [1.394, 7.955, 1.34], [8.952, 7.117, 5.721], [6.786, 1.666, 4.334], [1.325, 9.517, 9.474], [1.69, 3.989, 4.907], [1.418, 7.063, 6.995], [5.005, 7.328, 5.691], [10.516, 3.774, 9.626], [10.007, 1.666, 4.138], [8.38, 1.881, 0.837], [5.347, 5.353, 8.546], [4.887, 9.226, 8.611], [4.786, 7.632, 2.606], [8.712, 6.999, 9.543]]}}, "structure_relaxed_by_dft": {"cubic_cell_side_angstrom": 11.04, "positions_angstrom": {"Al": [[9.509, 9.748, 0.326], [2.463, 5.53, 9.997], [1.413, 4.467, 1.64], [4.888, 4.287, 4.093]], "O": [[8.635, 7.268, 7.66], [10.645, 1.059, 5.889], [4.631, 5.661, 6.692], [6.882, 6.139, 9.691], [6.613, 1.389, 0.071], [1.684, 2.894, 0.922], [4.231, 0.827, 1.531], [2.491, 8.486, 10.832], [4.204, 5.353, 9.87], [5.168, 7.44, 8.214], [10.068, 3.719, 7.727], [10.726, 7.407, 6.063], [3.645, 3.679, 5.258], [5.045, 9.416, 6.589], [1.273, 5.326, 6.107], [8.835, 9.482, 1.927], [3.034, 9.527, 8.488], [6.836, 1.994, 2.419], [9.434, 2.266, 2.332], [4.555, 3.551, 7.904], [6.694, 8.095, 3.001], [8.412, 0.447, 3.863], [7.034, 4.513, 7.713], [1.411, 4.11, 9.67], [3.059, 10.689, 3.882], [3.902, 2.588, 10.618], [6.237, 3.832, 11.036], [4.825, 9.9, 10.364], [0.032, 3.227, 4.34], [10.682, 7.218, 1.221], [8.847, 8.748, 10.084], [2.022, 9.793, 1.827], [0.094, 0.297, 3.306], [4.545, 8.6, 4.418], [2.114, 4.642, 3.237], [8.667, 8.946, 4.898], [4.666, 9.157, 1.806], [6.761, 9.96, 8.584], [5.107, 1.091, 7.879], [2.144, 6.317, 8.501], [8.495, 2.497, 5.182], [0.659, 8.292, 3.233], [6.07, 10.717, 3.843], [2.283, 0.215, 10.557], [1.116, 10.008, 5.619], [9.009, 3.344, 10.713], [8.352, 6.637, 0.509], [0.566, 10.925, 8.369], [0.182, 9.449, 0.02], [10.715, 4.654, 1.848], [1.868, 2.303, 5.959], [1.855, 5.897, 0.59], [6.322, 3.486, 4.749], [6.826, 7.271, 5.814], [0.114, 2.023, 9.836], [7.074, 0.479, 6.074], [4.877, 6.097, 4.195], [8.839, 5.211, 5.84], [3.189, 0.251, 6.401], [9.285, 6.628, 3.766], [5.279, 6.373, 1.294], [10.062, 5.721, 9.656], [0.567, 8.26, 8.41], [2.441, 1.866, 8.241], [9.162, 0.438, 0.175], [4.732, 3.622, 2.425], [2.906, 7.307, 2.45], [4.931, 1.435, 5.163], [2.899, 7.705, 6.181], [8.06, 2.107, 8.052], [7.774, 4.876, 2.066]], "Ta": [[9.451, 5.97, 2.058], [6.895, 0.662, 7.863], [3.779, 2.249, 6.818], [2.04, 2.128, 10.26], [1.273, 9.955, 3.712], [4.474, 10.538, 5.053], [1.191, 0.552, 6.737], [5.18, 2.444, 0.986], [6.741, 5.496, 0.599], [7.751, 9.588, 3.423], [3.628, 10.288, 0.763], [8.403, 3.662, 6.772], [1.418, 7.862, 1.353], [8.923, 7.152, 5.68], [6.791, 1.67, 4.338], [1.329, 9.552, 9.497], [1.679, 3.989, 4.918], [1.395, 7.084, 7.007], [5.001, 7.385, 5.959], [10.5, 3.773, 9.549], [10.001, 1.657, 4.059], [8.322, 1.928, 0.791], [5.345, 5.275, 8.387], [4.909, 9.266, 8.584], [4.772, 7.507, 2.756], [8.675, 7.017, 9.491]]}}, "run_times": ["melt and quench on the learned potential PET-MAD-S 1.6 (with VASP's single points, to correct its pressure), 6 runs (101 atoms): 6,665 to 11,068 s each on 4 vCPUs (AMD EPYC).", "r²SCAN+rVV10 relaxation in VASP, 6 runs (101 atoms): 351 to 1,124 s each on 16 vCPUs (AMD EPYC, Intel Xeon).", "r²SCAN response to a field in VASP, 4 runs (101 atoms): 951 to 2,588 s each on 16 vCPUs (AMD EPYC, Intel Xeon).", "r²SCAN+rVV10 force constants in VASP, 4 runs (101 atoms): 504 to 689 s each on 16 vCPUs (AMD EPYC, Intel Xeon).", "r²SCAN+rVV10 elastic constants in VASP, 6 runs (101 atoms): 772 to 2,433 s each on 16 vCPUs (AMD EPYC, Intel Xeon).", "HSE06 levels in VASP, 4 runs (101 atoms): 298 to 410 s each on 16 vCPUs (AMD EPYC).", "r²SCAN optical spectrum in VASP, 4 runs (101 atoms): 639 to 855 s each on 16 vCPUs (AMD EPYC, Intel Xeon)."]}